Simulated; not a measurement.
{"formula": "FePtSb4", "space_group": "P2/m", "property": "orbital make-up of the electronic states", "method": {"name": "r²SCAN, with Löwdin's projections of the states", "program": "our DFT code", "known_error": "In our tests on 61 crystals, our DFT code and VASP agreed within 0.05 eV on a centre and 1 point on a share nine times in ten, but another choice of orbitals often changes a share by 10 to 60% of itself, and typically moves a centre by 0.1 eV, or by 0.3 for an early metal's d and 0.7 for a metal's p."}, "notes": ["Our DFT code projects the states on free atoms' orbitals, made orthogonal by Löwdin's method, and our own script averages over energy, so counts and shares are approximate.", "A shell's centre is the mean energy of the middle 80% of its filled states, over all its element's atoms, and its marks are the means around their 10% and 90% points. Its count includes its share of the bonds, so a formally empty shell has one too.", "Energies are from the Fermi level, and states are counted down to −12 eV, or −17 for Sb 5s and Sb 5p. A shell may have gaps between its marks, so its centre is a mean and needn't be a level. Weight in a distant band can pull a mark far out, and the centre too.", "Densities of states are of both spins, and are converged to about 5%, except beside narrow peaks and in dips. Those at the Fermi level are averaged over about 0.1 eV, so beside a steep edge they take in its tail.", "The rest of the states lies in shells that aren't named, such as most elements' outer s, or in no orbital, as between the atoms. Most metals' empty p shells aren't projected on, so their neighbours' counts and shares take in part of that weight.", "These states are calculated without spin–orbit coupling, which would split Pt 5d and Sb 5p.", "The remaining notes are on the crystal's structure and ground state.", "r²SCAN puts the magnetic metals Cr, Fe and Co too low in energy beside many of their compounds, so one that has been made can seem unstable, most of all where that element is among its competing phases.", "r²SCAN can give a metal moments that are too large, or that the real one lacks, and can choose the wrong order."], "structure": {"cell": {"a": 5.486, "b": 3.742, "c": 6.527, "beta": 89.51}, "sites": [["Fe", "1a", 0, 0, 0], ["Pt", "1h", 0.5, 0.5, 0.5], ["Sb", "2m", 0.1927, 0, 0.6466], ["Sb", "2n", 0.2889, 0.5, 0.1314]], "relaxed_in": "r²SCAN", "starting_structure": "a calculated one, made by putting other elements into a structure from the Materials Project or the Crystallography Open Database and relaxing it with the learned potential PET-OMat"}, "values": {"filled_shells": {"Fe 3d": {"electrons_per_atom": 7.0, "centre_eV": -2.0, "lower_mark_eV": -3.7, "upper_mark_eV": -0.5}, "Pt 5d": {"electrons_per_atom": 9.0, "centre_eV": -4.04, "lower_mark_eV": -5.9, "upper_mark_eV": -2.3}, "Sb 5s": {"electrons_per_atom": 1.7, "centre_eV": -9.45, "lower_mark_eV": -11.5, "upper_mark_eV": -4.6}, "Sb 5p": {"electrons_per_atom": 3.3, "centre_eV": -3.26, "lower_mark_eV": -7.0, "upper_mark_eV": -0.9}}, "states_at_the_fermi_level_per_eV_per_atom": 0.23, "mean_states_per_eV_per_atom_in_ranges_from_the_fermi_level": {"−1.5 to 0 eV": 0.62, "−0.3 to 0 eV": 0.34, "0 to 0.3 eV": 0.2, "0 to 1.5 eV": 0.43}, "shares_at_the_fermi_level_percent": {"Sb 5p": 55, "Fe 3d": 31, "Pt 5d": 5, "Sb 5s": 3, "the rest": 6}, "states_at_the_fermi_level_per_eV_per_atom_of_its_element": {"Fe 3d": 0.43, "Pt 5d": 0.07, "Sb 5s": 0.01, "Sb 5p": 0.19}}, "ground_state": {"method": "r²SCAN", "program": "our DFT code", "energy_above_hull_meV_per_atom": 52, "magnetic_order": "antiferromagnetic"}, "notes_on_the_results": {"notes": ["Within 1.5 eV of the Fermi level the density of states, per eV and atom and averaged over about 0.1 eV, is highest (0.82) at the lower end of that range. Within 1.5 eV of the Fermi level it is lowest (0.20) at +0.20 eV."]}, "run_times": {"this_property": ["Our DFT code, r²SCAN single point with density of states (12 atoms, 250 k-points, 1,152-point k-mesh for the density of states, spin-polarised): 2.6 min on 16 vCPUs (Intel Xeon)."]}}